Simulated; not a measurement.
{"formula": "Hg3TeO6", "space_group": "Ia-3", "property": "band gap", "method": {"name": "HSE06, without phonons or spin–orbit coupling, but for the values that name the coupling", "program": "dft", "known_error": "In our tests on 150 semiconductors to which it gave 1 to 4 eV, HSE06 missed the measured gap by 0.3 eV on average, and was up to about 1 eV too narrow in ionic ones."}, "notes": ["The change that spin–orbit coupling makes to the gap is from HSE06 made self-consistent with it."], "caution": "The crystal's structure or ground state is in some doubt; see the notes after the results.", "structure": {"cell": {"a": 13.583}, "sites": [["Hg", "48e", 0.0448, 0.1255, 0.7031], ["Te", "8a", 0, 0, 0], ["Te", "8b", 0.25, 0.25, 0.25], ["O", "48e", 0.0029, 0.004, 0.357], ["O", "48e", 0.1068, 0.2469, 0.2538]], "relaxed_in": "r²SCAN", "starting_structure": "a measured one from the Crystallography Open Database"}, "values": {"band_gap_eV": 2.56, "gap_type": "direct", "valence_top_at": "Γ", "conduction_bottom_at": "Γ", "least_direct_gap_eV": 2.56, "band_gap_with_spin_orbit_eV": 2.54, "least_direct_gap_with_spin_orbit_eV": 2.54}, "ground_state": {"method": "r²SCAN", "program": "dft", "energy_above_hull_meV_per_atom": 0, "band_gap_eV": 1.62, "band_gap_with_spin_orbit_eV": 1.61, "magnetic_order": "none"}, "notes_on_the_results": {"notes": ["The remaining notes are on the crystal's structure and ground state.", "Learned potentials relaxed some other structures of this formula and put them higher, and DFT didn't calculate them, so one may still be lower."]}, "run_times": {"this_property": ["HSE06 single point (80 atoms, 2×2×2 k-mesh): 55 s on 32 vCPUs (Intel Xeon).", "HSE06+SOC single point (80 atoms, 2×2×2 k-mesh): 9.4 min on 32 vCPUs (Intel Xeon).", "Together these used 5.5 vCPU-hours."]}}